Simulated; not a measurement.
{"formula": "HgZnNiF6", "space_group": "P-31c", "property": "electric field gradients and quadrupole couplings", "method": {"name": "r²SCAN+U (U = 2.4 eV on Ni)", "program": "our DFT code", "known_error": "These runs use our DFT code's usual PAW data, as the ground state did."}, "notes": ["The gradients are for atoms at rest. Vzz is the tensor's principal value of largest size. A coupling is the size of eQVzz/h, for the isotope's tabulated quadrupole moment Q (Stone, IAEA, INDC(NDS)-0833, 2021).", "Spin–orbit coupling is left out, which can move the gradients at and beside Hg. In our tests it moved some heavy elements' by next to nothing, and Bi's in Bi₂Se₃ by over half.", "We haven't compared a gradient at Hg with measurement, so the known error doesn't cover it.", "The gradients are those of the magnetic state, whose order, uneven filling of the orbitals or slight distortion can give a site a gradient or an asymmetry that the structure's symmetry forbids. Where it makes a site's atoms differ, the largest is given. An NQR line leaves out the hyperfine field of that order, which would split it.", "The remaining notes are on the crystal's structure and ground state.", "In our tests on five chlorides and bromides, the gap in r²SCAN with a U was up to 1.5 eV too narrow. We have tested no fluoride, whose gap may be several eV too narrow.", "r²SCAN+U can choose the wrong magnetic order, or give one to a crystal that really has none."], "caution": "The crystal's structure or ground state is in some doubt; see the notes after the results.", "structure": {"cell": {"a": 5.277, "c": 9.729}, "sites": [["Hg", "2b", 0, 0, 0], ["Zn", "2c", "1/3", "2/3", 0.25], ["Ni", "2d", "2/3", "1/3", 0.25], ["F", "12i", 0.0032, 0.3599, 0.6384]], "relaxed_in": "r²SCAN+U (U = 2.4 eV on Ni)", "starting_structure": "a calculated one from the Alexandria database"}, "values": {"sites": {"Hg": {"Vzz_1e21_V_per_m2": -1.11, "asymmetry": 0.0, "Vzz_axis": "along c", "isotope": "201Hg", "quadrupole_coupling_size_MHz": 10.4, "highest_NQR_line_MHz": 5.18}, "Zn": {"Vzz_1e21_V_per_m2": 1.41, "asymmetry": 0.0, "isotope": "67Zn", "quadrupole_coupling_size_MHz": 4.16, "highest_NQR_line_MHz": 1.25}, "Ni": {"Vzz_1e21_V_per_m2": 0.134, "asymmetry": 0.0, "isotope": "61Ni", "quadrupole_coupling_size_MHz": 0.525, "highest_NQR_line_MHz": 0.263}, "F": {"Vzz_1e21_V_per_m2": -8.47, "asymmetry": 0.56}}}, "ground_state": {"method": "r²SCAN+U", "program": "our DFT code", "energy_above_hull_meV_per_atom": 22, "magnetic_order": "antiferromagnetic", "kind_of_order_is_decided_in_this_method": false}, "notes_on_the_results": {"notes": ["The gradient at Ni is less sure than the known error says. In our repeats of gradients over 0.3 × 10²¹ V/m² that passed our other checks, our DFT code's and VASP's sizes differed by over a quarter at 17 of 48 sites of Ni, against 4% of the sites of most other elements.", "The remaining notes are on the crystal's structure and ground state.", "The magnetic order is undecided, since the lowest states are too close to rank with confidence.", "The gap depends on the order: in r²SCAN+U and on the same k-points, another state, with a net moment of 2.0 μB per formula unit, has a gap that is 0.05 eV narrower."]}, "run_times": {"this_property": ["Our DFT code, r²SCAN+U single point with electric field gradients (18 atoms, 196 k-points, spin-polarised): 61 s on 4 vCPUs (Intel Xeon)."]}}